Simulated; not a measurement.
{"formula": "LiLa5Si4ON10", "space_group": "P1", "property": "effective masses", "method": {"name": "r²SCAN without spin–orbit coupling or phonons, as the bare bands' conductivity masses, averaged over each edge's carriers at 300 K", "program": "The DFT code and BoltzTraP2 26.3.1", "known_error": "In our tests against HSE06 with spin–orbit coupling, r²SCAN's mean masses were 8% off for the electrons of 12 semiconductors and 13% off for the holes of nine, which were mostly too light."}, "notes": ["A carrier's mass is the harmonic mean over directions.", "The distance to the next band is the least at one k-point, among the states within 0.1 eV of the edge.", "Coordinates of k are in the reciprocal axes of the conventional cell.", "The remaining notes are on the crystal's structure and ground state.", "The gap in r²SCAN is typically 20 to 30% too narrow, by our tests."], "values": {"electron_mass_mₑ": 1.5, "electron_masses_by_direction_mₑ": {"at 9° from [101]": 0.82, "at 18° from [11−1]": 2.2, "at 26° from the normal to the ac plane": 3.7}, "electron_density_of_states_mass_mₑ": 2.8, "effective_density_of_conduction_states_at_300_K_per_cm3": 1.2e+20, "conduction_bottom_at": "near k = (−0.38, 0.21, 0.34)", "distance_to_the_next_conduction_band_eV": 0.39, "hole_mass_mₑ": 2.1, "hole_masses_by_direction_mₑ": {"at 15° from a": 1.4, "at 11° from the normal to the ac plane": 2.3, "at 6° from c": 3.5}, "hole_density_of_states_mass_mₑ": 3.7, "effective_density_of_valence_states_at_300_K_per_cm3": 1.8e+20, "valence_top_at": "near k = (0.37, −0.26, 0.36)", "distance_to_the_next_valence_band_eV": 0.03}, "structure": {"cell": {"a": 5.748, "b": 6.537, "c": 8.35, "alpha": 103.19, "beta": 107.42, "gamma": 94.63}, "sites": [["Li", "1a", -0.0368, 0.0009, -0.0231], ["La", "1a", 0.0023, 0.4881, 0.9977], ["La", "1a", 0.2199, 0.275, 0.3794], ["La", "1a", 0.4185, 0.1406, 0.8415], ["La", "1a", 0.5939, 0.8395, 0.1728], ["La", "1a", 0.7877, 0.7246, 0.6337], ["Si", "1a", 0.1281, 0.7864, 0.4167], ["Si", "1a", 0.3345, 0.6398, 0.7683], ["Si", "1a", 0.6804, 0.3527, 0.2504], ["Si", "1a", 0.8848, 0.2034, 0.6024], ["O", "1a", 0.2486, 0.8662, 0.281], ["N", "1a", -0.0033, 0.9939, 0.4965], ["N", "1a", 0.1473, 0.3966, 0.7079], ["N", "1a", 0.2082, 0.8168, 0.8945], ["N", "1a", 0.3344, 0.7055, 0.5751], ["N", "1a", 0.382, 0.3751, 0.1424], ["N", "1a", 0.6408, 0.6447, 0.8799], ["N", "1a", 0.6777, 0.2955, 0.4461], ["N", "1a", 0.791, 0.1266, 0.7582], ["N", "1a", 0.7939, 0.1624, 0.1266], ["N", "1a", 0.8871, 0.5848, 0.2961]], "relaxed_in": "r²SCAN", "starting_structure": "a calculated one from the Materials Project"}, "ground_state": {"method": "r²SCAN", "program": "dft", "energy_above_hull_meV_per_atom": 0, "magnetic_order": "none"}, "run_times": {"this_property": ["r²SCAN single point with band energies, 5 runs (21 atoms, 45 k-points): from 28 s to 68 s (both of those: bands at 320 k-points) on 16 vCPUs, summing to 3.9 min.", "r²SCAN single point with band energies (21 atoms, 45 k-points, bands at 2 k-points): 43 s on 4 vCPUs (Intel Xeon).", "BoltzTraP2, band interpolation and Boltzmann transport (21 atoms, 6 bands, 618 irreducible k-points): 9 s on 4 vCPUs (AMD EPYC).", "Together these used 65 vCPU-minutes."]}}